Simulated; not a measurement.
{"title": "Diffusion of W through Ta₂N, by Ta vacancies", "series": ["Guests in Ta₂N, on the Ta site", "W in conducting nitrides, on a metal's site"], "method": "Plane-wave PAW DFT in our DFT code, in a neutral periodic cell of the ideal crystal, of fixed size, at 0 K, with no zero-point energy or spin–orbit coupling. The learned potential PET-OMat-S 1.0 proposed starting structures, and gives none of the values. r²SCAN relaxed them with quicker settings: a 2×2×2 k-mesh, a smearing of 0.2 eV, coarser grids, larger cores for a host's late metals, and plane waves that fade out around 390 eV. r²SCAN's energies are single points at those structures, on a 6×6×6 mesh (interpolated from a coarser one) with that cutoff at 510 eV and a search for lower electronic and magnetic states, and are extrapolated from a smearing of 0.1 eV to none. PBEsol, RPBE and optB86b-vdW gave single points on the coarse mesh, with spin only where r²SCAN has moments and with those structures stretched to each one's own lattice, and take r²SCAN's correction for the mesh. HSE06 did likewise at r²SCAN's lattice, for r²SCAN's lowest form and highest saddle alone, though a hybrid on so coarse a mesh is unreliable in a conductor. Tantalum has 13 valence electrons.", "search": "The potential found 27 forms and tried 100 paths between them. r²SCAN then made 20 relaxations, screened the saddles that could matter by single points, and made 12 climbing-image elastic bands, from bent starts. No saddle's vibrations were calculated. The search allows one vacancy, within 5.5 Å of the guest, and at most one host atom on a wrong site, so it leaves out clusters of vacancies. This is diffusion through the perfect lattice, while in a real film grain boundaries are often much faster.", "definitions": "The migration barrier is the highest saddle of the lowest path found on which the guest can travel without end, over the defect's lowest form. The pair has to travel as a whole, so the vacancy must also get round the guest, or leave it and come back. A binding energy is positive where the two attract. The activation energies are the highest saddle over the lone guest on its site, with and without the cost of making the vacancy, and hold at low temperature while few guests are paired. But where a vacancy costs less than the binding energy, most guests on these sites are paired in equilibrium, so the one with equilibrium vacancies counts from the pair, and equals the migration barrier. Clusters aren't allowed for. A guest that prefers another sort of site has to pay that difference too. A removed host atom goes to a reservoir at either of two limits. Each is where the host meets that pure element (body-centred cubic Ta; N₂ gas) or, if that comes first, where the other element's vacancies cost nothing. Each method has its own limits, which are named as in r²SCAN. These are outer bounds, which ignore antisites, the host's other compounds and any that the guest would form. A relaxation volume is by how much the defect would swell the crystal at a fixed shape (which the bulk modulus also assumes), and directions are on the conventional cell's three axes.", "known_errors": "Against measurements, the main method's activation energies with equilibrium vacancies, taken at a pure element's chemical potential or midway between the two and not at these records' narrower limits, were 51% off on average (2.25 eV, and at worst 101% too high, for Mo in MoSi₂) for 10 cases in TiC, ZrC, NbC, NiAl, MoSi₂, TiSi₂, CoSi₂ and TiN, and 9 were too high. That misses our mark for the values. The other functionals erred alike. The cell's size and the search's limits explain a part. The rest, which wasn't tested, is probably that real samples are off stoichiometry, and diffuse by clusters of defects or along boundaries. So diffusion in a real film may be many decades faster. The barrier wasn't checked apart from the other terms. In tests, a final mesh 1.6 times as dense moved 9 barriers by 0.01 eV on average (0.4% of their size, and 0.03 eV at most), and 21 vacancies' formation energies by 0.03 eV on average (1.4% of their size, and 0.13 eV at most). Cells of twice the size moved 14 barriers by 0.09 eV on average (3.0% of their size, and 0.39 eV at most), and 12 vacancies' formation energies by 0.07 eV on average (2.3% of their size, and 0.29 eV at most). VASP in our DFT code's place moved 7 barriers by 0.01 eV on average (0.3% of their size, and 0.02 eV at most), and 4 vacancies' formation energies by 0.01 eV on average (0.3% of their size, and 0.02 eV at most). The search can miss a lower path or form. Of 53 routes that a test searched again, twice as hard and with other potentials, 4 ended with a saddle or a resting form over 0.1 eV lower, and 2 with one that much higher, by up to 23% of the barrier. Binding energies are less sure in proportion. The denser mesh moved 7 of them by 0.03 eV on average (9% of their size, and 0.06 eV at most), and the larger cells moved 10 by 0.04 eV (10%, and 0.14 eV at most).", "host": {"name": "Ta₂N", "structure": "ε-Fe₂N type, a hexagonal metal with half its octahedral holes filled", "space_group": "P-31m (162)", "r²SCAN lattice constants, Å": [5.29, 5.29, 4.931], "r²SCAN bulk modulus, GPa": 298, "supercell": "108 sites, at least 11.67 Å from their images", "formation energy, eV per atom": {"r²SCAN": -1.03, "PBEsol": -1.06, "RPBE": -0.78, "optB86b-vdW": -1.03}, "r²SCAN mean Bader charges, e": {"Ta": 0.93, "N": -1.86}, "r²SCAN chemical potentials, in eV from the pure elements'": {"Ta-rich": {"Ta": 0.0, "N": -3.09}, "N-rich": {"Ta": -1.54, "N": 0.0}}}, "values": {"migration barrier, eV": {"r²SCAN": 3.73, "PBEsol": 3.82, "RPBE": 3.52, "optB86b-vdW": 3.65, "HSE06": 4.0}, "vacancy's formation energy, eV": {"against pure Ta": {"r²SCAN": 2.55, "PBEsol": 2.77, "RPBE": 2.24, "optB86b-vdW": 2.67}, "Ta-rich": {"r²SCAN": 2.55, "PBEsol": 2.77, "RPBE": 2.24, "optB86b-vdW": 2.67}, "N-rich": {"r²SCAN": 1.0, "PBEsol": 1.18, "RPBE": 1.06, "optB86b-vdW": 1.12}}, "activation energy with equilibrium vacancies, eV": {"Ta-rich": {"r²SCAN": 6.03, "PBEsol": 6.38, "RPBE": 5.53, "optB86b-vdW": 6.11}, "N-rich": {"r²SCAN": 4.49, "PBEsol": 4.8, "RPBE": 4.36, "optB86b-vdW": 4.56}}, "binding energy of the lowest pair, eV": {"r²SCAN": 0.24, "PBEsol": 0.21, "RPBE": 0.22, "optB86b-vdW": 0.21}, "activation energy at a fixed concentration of vacancies, eV": {"r²SCAN": 3.48, "PBEsol": 3.61, "RPBE": 3.3, "optB86b-vdW": 3.44}, "r²SCAN binding energy of a pair 4.93 Å apart, partly with the quicker settings, eV": -0.01, "the path's highest hop that moves the guest": {"in which": "the guest moves 3.07 Å", "its top over the lowest pair, eV": {"r²SCAN": 3.73, "PBEsol": 3.82, "RPBE": 3.52, "optB86b-vdW": 3.65, "HSE06": 4.0}}, "directions": "That barrier is for travel within the (0 0 1) plane or any equivalent. A vacancy that goes further than 5.5 Å from the guest wasn't tried, and might open more directions at that barrier.", "migration barrier in all three dimensions (an upper bound), eV": {"r²SCAN": 4.29, "PBEsol": 4.26, "RPBE": 4.07, "optB86b-vdW": 4.14}, "agreement": "r²SCAN, PBEsol, RPBE and optB86b-vdW put the migration barrier from 3.52 to 3.82 eV, a spread of 8% of r²SCAN's value."}, "rates": {"about": "Each is log₁₀ of a rate in s⁻¹, as ν exp(−E/kT) with that functional's energy. ν is 3.2 THz, the frequency in a sine-shaped well of the limiting hop's r²SCAN height, length and mass. That leaves out the entropy and the number of equivalent hops, which can add two or more decades, and an error of 0.1 eV is 0.75 decades at 400 °C.", "one pair's passages over the highest saddle": {"100 °C": {"r²SCAN": -37.8, "PBEsol": -39.1, "RPBE": -35.0, "optB86b-vdW": -36.8}, "400 °C": {"r²SCAN": -15.4, "PBEsol": -16.1, "RPBE": -13.8, "optB86b-vdW": -14.8}, "800 °C": {"r²SCAN": -5.0, "PBEsol": -5.4, "RPBE": -4.0, "optB86b-vdW": -4.6}}}, "the lowest form, in r²SCAN": {"form": "The guest is on a site of Ta, 0.13 Å from its centre. Empty site: Ta (3.1 Å from the guest).", "guest's nearest atoms' distances, Å": {"N": [2.1, 2.13, 2.13]}, "guest's Bader charge, e": 0.34, "guest's Bader volume, Å³": 18.4, "guest's moment, μB": 0.0, "relaxation volume, Å³": -5.7, "atoms around the guest (x y z from it, Å)": "N 1.63 0.00 1.32; N -0.96 1.52 -1.15; N -0.96 -1.52 -1.15; Ta 0.81 1.52 -2.39; Ta 0.81 -1.52 -2.39; Ta 2.55 1.51 0.10; Ta 2.55 -1.51 0.10; Ta -0.10 3.02 0.12; Ta -0.10 -3.02 0.12; Ta -1.84 0.00 -2.41; Ta 0.70 1.52 2.53; Ta 0.70 -1.52 2.53; Ta -2.69 -1.49 0.17; Ta -2.69 1.49 0.17"}, "the highest saddle, in r²SCAN": {"on a hop in which": "the guest moves 3.07 Å", "guest's nearest atoms' distances, Å": {"N": [1.99], "Ta": [2.55]}, "guest's Bader charge, e": 0.12, "guest's Bader volume, Å³": 20.0, "guest's moment, μB": 0.0, "relaxation volume, Å³": -0.6, "atoms around the guest (x y z from it, Å)": "N 0.26 -0.77 -1.82; Ta -0.84 0.86 2.24; Ta 1.06 -2.33 -0.49; N -2.42 0.84 0.81; Ta -1.53 2.34 -0.38; Ta 1.93 -0.61 2.00; N 0.23 2.36 -1.64; Ta -0.65 -2.15 2.03; Ta -0.64 0.81 -2.86; N 2.93 0.86 0.86; N 0.20 -0.68 3.35"}, "path": {"about": "Energies here are r²SCAN's with the quicker settings, over form A, which is the lowest with the final ones. These hops can be repeated without end, and each round advances the guest by 2.65 Å along [1 1 0] on average.", "forms": {"A": {"energy, eV": 0.0, "form": "The guest is on a site of Ta, 0.13 Å from its centre. Empty site: Ta (3.1 Å from the guest)."}, "B": {"energy, eV": 0.08, "form": "The guest is on a site of Ta, 0.08 Å from its centre. Empty site: Ta (3.1 Å from the guest)."}, "C": {"energy, eV": 0.22, "form": "The guest is on a site of Ta, 0.05 Å from its centre. Empty site: Ta (3.0 Å from the guest)."}}, "hops": [{"from": "A", "to": "B", "in which": "an atom of Ta moves 2.81 Å", "top, eV": 2.98}, {"from": "B", "to": "C", "in which": "the guest moves 3.07 Å", "top, eV": 3.68}, {"from": "C", "to": "B", "in which": "an atom of Ta moves 2.94 Å", "top, eV": 3.59}, {"from": "B", "to": "A", "in which": "an atom of Ta moves 2.81 Å", "top, eV": 2.98}]}, "run_times": ["r²SCAN relaxation of the perfect supercell, in our DFT code (108 atoms): 62 s on 16 vCPUs (AMD EPYC).", "r²SCAN single points at the full cutoff, on the fine mesh with a search for lower electronic states, and on the coarse mesh, in our DFT code, 8 runs (107 to 108 atoms): 356 to 1,151 s each on 32 vCPUs (AMD EPYC).", "single points in PBEsol, RPBE, optB86b-vdW, in our DFT code, 4 runs (107 to 108 atoms): 112 to 1,585 s each on 8 vCPUs (AMD EPYC).", "relaxations of a reference crystal or molecule in each functional, in our DFT code, 8 runs (1 to 9 atoms): 5 to 60 s each on 8 vCPUs (AMD EPYC).", "a search for forms and paths with the learned potential PET-OMat-S 1.0, which only proposes structures (107 atoms): 939 s on 8 vCPUs (AMD EPYC).", "a stretch of the search for the lowest path, which is many r²SCAN relaxations and elastic bands, in our DFT code, 6 runs (107 atoms): 1,372 to 4,160 s each on 16 vCPUs (AMD EPYC, Intel Xeon).", "single points in HSE06, in our DFT code (107 atoms): 51 s on one H200.", "a search for single sites' forms with the learned potential PET-OMat-S 1.0, which only proposes structures, 2 runs (107 to 108 atoms): 70 to 506 s each on 4 vCPUs (AMD EPYC).", "r²SCAN relaxations of one site, in our DFT code, 2 runs (107 to 108 atoms): 264 to 300 s each on 8 vCPUs (AMD EPYC)."]}